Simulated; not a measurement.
{"formula": "GdBr2Cl", "space_group": "C2/m", "property": "magnetic ordering temperature, exchange couplings and magnons", "method": {"name": "r²SCAN+rVV10 fit to collinear orders' energies, with a classical Monte Carlo", "program": "The DFT code and UppASD 6.0.2", "known_error": "Our tests had too few crystals with such spins to give its error."}, "notes": ["The couplings are from the energies of collinear orders, with the relaxed crystal held. 16 runs were made, in cells of up to 16 atoms. The k-meshes have 18 to 36 points.", "The magnons are from linear spin-wave theory without anisotropy.", "The Curie–Weiss temperature is much rougher than an ordering temperature, and can have the wrong sign where couplings compete.", "A coupling's neighbours are the number of such pairs that an atom of its first site has, on average.", "With the same couplings, quantum spins S would have mean-field and Curie–Weiss temperatures (S + 1)/S times as large as these classical ones.", "The model leaves out the spins' dipolar energy, which matters where they order at a few kelvin.", "The remaining notes are on the crystal's structure and ground state.", "The gap of a halide in r²SCAN+rVV10 is typically 25 to 35% too narrow, by our tests.", "r²SCAN+rVV10 can choose the wrong magnetic order, or give one to a crystal that really has none."], "caution": "Some of these results are doubtful; see the notes after them.", "structure": {"cell": {"a": 7.221, "b": 12.088, "c": 6.701, "beta": 110.44}, "sites": [["Gd", "4g", 0, 0.1653, 0], ["Br", "8j", 0.2436, 0.1713, 0.7493], ["Cl", "4i", 0.2083, 0, 0.2401]], "relaxed_in": "r²SCAN+rVV10", "starting_structure": "a calculated one from the Open Quantum Materials Database"}, "values": {"neel_temperature_K": 3.0, "mean_field_temperature_K": 7.1, "curie_weiss_temperature_K": -7.3, "model_keeps_the_order": true, "magnon_bandwidth_meV": 0.52, "fastest_magnon_speed_km_per_s": 0.23, "slowest_magnon_speed_km_per_s": 0.04, "mean_spins_with_what_they_induce_μB": {"Gd": 7.0}, "chief_couplings": [{"pair": "Gd–Gd", "distance_Å": 4.0, "neighbours": 1, "spins": "opposed", "J_meV": -0.69}, {"pair": "Gd–Gd", "distance_Å": 4.15, "neighbours": 2, "spins": "opposed", "J_meV": -0.57}, {"pair": "Gd–Gd", "distance_Å": 6.7, "neighbours": 2, "spins": "parallel", "J_meV": 0.0}, {"pair": "Gd–Gd", "distance_Å": 6.73, "neighbours": 2, "spins": "opposed", "J_meV": 0.0}, {"pair": "Gd–Gd", "distance_Å": 7.04, "neighbours": 4, "spins": "parallel", "J_meV": 0.0}, {"pair": "Gd–Gd", "distance_Å": 7.8, "neighbours": 2, "spins": "opposed", "J_meV": -0.01}]}, "ground_state": {"method": "r²SCAN+rVV10", "program": "dft", "energy_above_hull_meV_per_atom": 44, "magnetic_order": "antiferromagnetic"}, "notes_on_the_results": {"notes": ["They are fitted to E = −Σ J e·e over pairs of unit vectors, so a positive J favours parallel spins. There are 7 couplings, out to 7.8 Å, which take in those of longer bonds. Of the couplings, 1 is too small to tell from none, and taken as none. The fit misses the energies by 0.00 meV per spin, where those energies span 1.9 meV per spin.", "All of one atom's couplings add up to: Gd +1.83 meV. In such a sum each counts as positive where it favours this order. In the model, parallel spins lie 1.9 meV per spin above this order, with the structure held.", "In the model this order is stable against every small turn, so no spiral, canting or other order lies lower.", "In one direction its order has next to no stiffness, since its layers or chains are hardly coupled or since couplings cancel, and a lone layer or chain of such spins never quite orders. So the Monte Carlo's figure is only an estimate: the temperature at which the order spreads across the finite sample that was simulated, or across one of its layers. Whether and where the real crystal orders would depend on its anisotropy and on quantum fluctuations, which are left out."]}, "run_times": {"this_property": ["r²SCAN+rVV10 single point, 5 runs (spin-polarised): from 15 s (8 atoms, 36 k-points) to 30 s (16 atoms, 18 k-points) on 4 vCPUs (Intel Xeon), summing to 1.7 min.", "r²SCAN+rVV10 single point, 11 runs (16 atoms, spin-polarised): from 7 s to 19 s (both of those: 24 k-points) on 16 vCPUs (Intel Xeon), summing to 2.0 min.", "UppASD, classical Heisenberg Monte Carlo temperature scan with the model's ground state and spin waves (2 spins and 13 couplings per cell, supercells of some thousands of spins): 27 s on 16 vCPUs (AMD EPYC).", "Together these used 46 vCPU-minutes."]}}